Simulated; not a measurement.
{"formula": "BaAg2SnSe4", "space_group": "I222", "property": "point defect", "of": {"defect": "Ag vacancy"}, "method": {"name": "DD-RSH-CAM supercell at one k-point, with the atoms held where r²SCAN+rVV10 left them after a search in PBEsol, and corrected for its size", "program": "VASP 6.6.1, with our DFT code for the band gap and the permittivities, and pydefect 0.10.1 for the correction"}, "notes": ["Charges from +1 to −1 were calculated, in a supercell of 48 atoms whose images lie 11.2 Å apart. There, at one mean-value k-point, away from Γ, VASP relaxed seven defect structures with PBEsol, and then, with r²SCAN+rVV10, the best at each charge that the defect held. A relaxation stops, often at its first step in the second functional, once it is predicted to gain under 4 meV more in the first or 8 meV in the second, and that gain is counted. One that runs out of steps may have up to 50 meV left. The size correction (after Kumagai and Oba) uses a static permittivity of 10.6 to 14.5 by axis.", "A shallow level's depth isn't the hybrid's own, since the model takes its mass and permittivity from the study in r²SCAN.", "The remaining notes are on the crystal's structure and ground state.", "r²SCAN+rVV10 puts Cu's and Ag's filled d levels too high, so such a compound's gap is typically 0.6 to 1.1 eV too narrow, and can close."], "caution": "Some of these results are doubtful; see the notes after them.", "structure": {"cell": {"a": 7.14, "b": 7.463, "c": 8.339}, "sites": [["Ag", "4i", 0, 0, 0.3208], ["Ba", "2b", 0.5, 0, 0], ["Sn", "2d", 0, 0.5, 0], ["Se", "8k", 0.205, 0.3019, 0.1738]], "relaxed_in": "r²SCAN+rVV10", "starting_structure": "a measured one from the Crystallography Open Database"}, "values": {"host_band_gap_eV": 1.29, "stable_charges": [0, -1], "transition_levels": [{"charges": "0/-1", "above_valence_band_eV": 0.03, "below_conduction_band_eV": 1.26, "kind": "shallow acceptor"}]}, "ground_state": {"method": "r²SCAN+rVV10", "program": "our DFT code", "energy_above_hull_meV_per_atom": 0, "magnetic_order": "none"}, "notes_on_the_results": {"notes": ["VASP then ran DD-RSH-CAM on two of the defect's structures and on the perfect cell, with the atoms held. Those are the states that were stable in r²SCAN or might become so, and the hybrid hasn't tested any other charge. The valence-band top is the perfect cell's highest level, moved by r²SCAN's step from its k-point to the true top, and the gap of 1.3 eV is DD-RSH-CAM's by our DFT code. These values leave out spin–orbit coupling, which hardly changes the ground state's gap. DD-RSH-CAM's share of exact exchange falls from 100% at short range to 14% at long range, which is the inverse of the crystal's electronic permittivity, and is half way between at 0.4 Å.", "As the Fermi level rises through the gap, the defect's charge goes from 0 to −1. (0/−1) is shallow: no deeper state of its hole was found, and a hydrogen-like model with a calculated band mass of 0.36 free-electron masses binds it by roughly 0.032 eV. No positive state was found to be stable in the gap.", "Counting from the valence-band top, the study from r²SCAN+rVV10's energies, in HSE06's gap of 0.9 eV, has (0/−1) shallow, about 0.032 eV from the valence-band top by a hydrogen-like model.", "At a charge of −1, its 4 nearest Se (at first 2.57 to 2.95 Å away) move about 0.1 Å inwards, and its nearest Ag (at first 2.99 Å away) moves about 0.25 Å outwards.", "In DD-RSH-CAM some of the charge is in a band at a charge of 0, so that state is left out.", "These further numbers aren't settled. A state at a charge of 0 isn't counted, since some of the charge is in a band. If it is counted, then by DD-RSH-CAM's own states, at 0 and −1, (0/−1) lies 0.09 eV inside the valence band. The energy of so spread a hole depends on the cell. At its one k-point, the perfect crystal's highest filled level lies 0.35 eV below the valence-band top, and the hole gains up to 0.23 eV by exchange with itself."], "on_the_method": {"known_error": "This sort of defect wasn't checked systematically, but donors' levels deeper than 0.1 eV were 0.4 eV from measured ones on average, and anion vacancies' 0.2 eV."}}, "run_times": {"this_property": ["Our DFT code, r²SCAN DFPT permittivity and Born charges with their ground state (8 atoms, 192 k-points, 8×8×8 k-mesh for the density and further k-points of its own for the field's response): 73 s on 16 vCPUs (AMD EPYC).", "Our DFT code, RPA@r²SCAN dielectric matrix at one q-point with its ground state (8 atoms, 4 k-points, 927 empty bands, 150 eV screening cutoff): 28 s on 16 vCPUs (AMD EPYC).", "Our DFT code, DD-RSH-CAM single point (8 atoms, 4×4×4 k-mesh): 85 s on 16 vCPUs (AMD EPYC).", "Our DFT code, DD-RSH-CAM's screened stand-in single point with band energies (8 atoms, 4×4×4 k-mesh, bands at 1 k-point): 84 s on 16 vCPUs (AMD EPYC).", "Our DFT code, r²SCAN single point, 2 runs (8 atoms): 7 s (45 k-points) and 13 s (192 k-points) on 4 vCPUs (AMD EPYC).", "Our DFT code, r²SCAN single point with band energies, 2 runs (8 atoms, 108 k-points): 13 s (bands at 8 k-points) and 33 s (bands at 95 k-points) on 4 vCPUs (AMD EPYC).", "Our DFT code, HSE06 single point with band energies (8 atoms, 4×4×4 k-mesh, bands at 2 k-points): 62 s on 16 vCPUs (AMD EPYC).", "Our DFT code, HSE06 single point (8 atoms, 4×4×4 k-mesh): 48 s on 16 vCPUs (AMD EPYC).", "Our DFT code, r²SCAN single point with band energies (8 atoms, 96 k-points, bands at 4 k-points): 14 s on 4 vCPUs (AMD EPYC).", "Our DFT code, r²SCAN DFPT Γ-point phonons, permittivity and Born charges with their ground state (8 atoms, 192 k-points, 8×8×8 k-mesh for the density and further k-points of its own for the field's response): 1.9 min on 16 vCPUs (AMD EPYC).", "pydefect, finite-size charge corrections, 7 runs: 2 to 3 s each on 4 vCPUs (AMD EPYC), summing to 16 s.", "Its runs, timed or not, include those on the perfect crystal, and the semilocal search for the defect's structures."]}}